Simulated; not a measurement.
{"formula": "Ce3CI5", "space_group": "P-1", "property": "refractive index and optical absorption", "method": {"name": "r²SCAN+U by independent particles, moved to HSE06's gap, without excitons, local fields, phonons or spin–orbit coupling", "program": "dft", "known_error": "We have no test on magnets, and in our tests on 54 other crystals with direct gaps over 1.2 eV, it missed the refractive index measured below the gap by 3% on average."}, "notes": ["Spin–orbit coupling, which is left out, splits a partly filled f shell, and may change the gap and this spectrum markedly.", "The onsets share the error of HSE06's gap. We have no test on such magnets, and in our tests on 44 magnetic insulators of 3d metals HSE06 missed the measured gap by 0.7 eV on average.", "Coordinates of k are in the reciprocal axes of the conventional cell.", "The remaining notes are on the crystal's structure and ground state.", "In our tests on UO₂, CeO₂ and CeF₃, the gap in r²SCAN+U was about 1 to 3 eV too narrow (against the measured gaps in Chen and Kaltsoyannis, J. Phys. Chem. C 126, 11426, 2022; Lukens et al., Chemical Science, 2023; and Itoh et al., Journal of Luminescence, 2009).", "r²SCAN+U can choose the wrong magnetic order, or give one to a crystal that really has none."], "caution": "Some of these results are doubtful; see the notes after them.", "values": {"refractive_index_at_long_wavelengths": 2.62, "electronic_permittivity": 6.86, "refractive_index_at_589_nm": 2.87, "refractive_index_at_589_nm_by_polarisation": {"at 19° from b": 2.6, "at 44° from a": 2.87, "at 46° from c": 3.13}, "birefringence_at_long_wavelengths": 0.143, "birefringence_at_589_nm": 0.525, "abbe_number": null, "onset_of_direct_absorption_at_1_per_μm_eV": 0.78, "onset_above_band_gap_eV": 0.12, "onset_of_direct_absorption_at_10_per_μm_eV": 1.64, "direct_absorption_at_589_nm_per_μm": 14, "efficiency_of_an_ideal_solar_cell_0.5_μm_thick_by_direct_absorption_percent": 18.5}, "structure": {"cell": {"a": 8.004, "b": 9.737, "c": 9.811, "alpha": 107.45, "beta": 97, "gamma": 104.77}, "sites": [["Ce", "2i", 0.0301, 0.2313, 0.424], ["Ce", "2i", 0.1071, 0.5423, 0.2756], ["Ce", "2i", 0.3758, 0.6364, 0.6833], ["C", "2i", 0.0874, 0.5305, 0.5416], ["I", "2i", 0.0891, 0.8744, 0.3164], ["I", "2i", 0.19, 0.2314, 0.1414], ["I", "2i", 0.2575, 0.587, 0.9667], ["I", "2i", 0.3487, 0.9628, 0.7774], ["I", "2i", 0.4558, 0.3075, 0.5925]], "relaxed_in": "r²SCAN+U (U = 1 eV on Ce)", "starting_structure": "a calculated one from the Materials Project"}, "ground_state": {"method": "r²SCAN+U", "program": "dft", "energy_above_hull_meV_per_atom": 0, "magnetic_order": "antiferromagnetic", "kind_of_order_is_decided_in_this_method": false}, "notes_on_the_results": {"notes": ["Every transition is moved up by 0.35 eV, which makes the least direct gap 0.77 eV, as in HSE06. The band gap in HSE06 is 0.66 eV, and without phonons nothing is absorbed between the two.", "The transition across r²SCAN+U's least direct gap, at the zone-boundary point k = (0.5, −0.5, 0), is weak: its Kane energy 2|p|²/m is 0.04 eV, as a mean over polarisations. No transition at that point up to 3.0 eV higher has a mean Kane energy of 1 eV.", "The polarisations' onsets lie close together: their spread, from where one reaches 1 per μm to where all do, is 0.06 eV.", "Up to 8 eV, the mean ε₂, smoothed by 0.1 eV, has 6 peaks, of which the lowest in energy and the most prominent are 2.7 at 0.9 eV, 4.3 at 2.3 eV, 3.7 at 2.8 eV and 5.5 at 7.3 eV.", "Light of 589 nm lies above the direct gap, so the index there is the real part of a complex one, which we haven't tested and which can change fast with the wavelength. The mean index doesn't rise from 656 nm to 486, where it is 2.58 and 2.04, so it has no Abbe number.", "The mean indices, the absorption, its onsets and the efficiency are from n and k averaged over the three principal polarisations, whose permittivities are the eigenvalues of the complex tensor. The electronic permittivity is the mean of those eigenvalues in the static limit, and so needn't be the mean index squared. At 589 nm the three polarisations have indices of 2.63, 2.90 and 3.07, and coefficients 4πk/λ of 17, 13 and 11 per μm. The principal polarisations aren't all linear here, so their indices differ from those of linear ones, which give the birefringence. Where the polarisations differ much, a real film or powder can be far from their mean, depending on its grains' size and orientation.", "Sunlight (AM1.5G) offers 61.1 mA/cm² above the band gap of 0.66 eV, of which a film 500 nm thick on a mirror, with no reflection at its front, absorbs 52.2 by direct transitions. With only the radiative loss of a perfect absorber with that gap, a film's efficiency would be 18.5%.", "In a magnet one shift for all transitions is crude, and those within an ion's own shell, which colour many such crystals, are missing. Local fields, which are strong in a molecule or a molecular ion, would lower the index most along its bonds, and can halve the birefringence. If p, d or f levels of I form a band edge, spin–orbit coupling mixes them, which can brighten a weak or forbidden transition, though not one that parity forbids. r²SCAN+U misplaces the f levels of Ce, so the transitions from or to them are unreliable.", "Where absorption is strong near so narrow a direct gap, a small error in that gap changes the index greatly, even at long wavelengths. So the index, the permittivity and any birefringence may be far off.", "The remaining notes are on the crystal's structure and ground state.", "One compound that might be among its lowest competing phases, Ce₁₀C₄I₁₅ (structure by analogy, space group P-1, with 29 atoms in its primitive cell), went uncalculated, so the energy above the hull may be too low.", "The magnetic order is undecided, since the lowest states are too close to rank with confidence.", "The gap depends on the order: in r²SCAN+U and on the same k-points, another state, with a net moment of 1.0 μB per formula unit, has a gap that is 0.08 eV narrower."]}, "run_times": {"this_property": ["HSE06 single point with band energies, with its SCF unconverged, 2 runs (18 atoms, 12 k-points, bands at 7 k-points, spin-polarised): 4.2 to 4.5 min each on 32 vCPUs (AMD EPYC).", "PBEsol+U single point, with its SCF unconverged, 2 runs (18 atoms, 8 k-points, spin-polarised): 10 to 16 min each on 16 vCPUs (AMD EPYC).", "PBEsol+U single point (18 atoms, 8 k-points, spin-polarised): 19 min on 16 vCPUs (AMD EPYC).", "PBEsol+U single point (18 atoms, 8 k-points, spin-polarised): 2.0 min on 4 vCPUs (AMD EPYC).", "PBEsol+U search for the lowest filling of the orbitals (18 atoms, 8 k-points, spin-polarised, light settings): 5.2 min on 4 vCPUs (AMD EPYC).", "HSE06 single point with band energies (18 atoms, 12 k-points, bands at 7 k-points, spin-polarised): 4.8 h on 32 vCPUs (AMD EPYC).", "r²SCAN+U single point with independent-particle optics, with its SCF unconverged, 2 runs (18 atoms, 80 k-points, 188 empty bands, spin-polarised): 32 to 65 min each on 16 vCPUs (AMD EPYC).", "r²SCAN+U single point with independent-particle optics (18 atoms, 80 k-points, 188 empty bands, k·p interpolation between the k-points, spin-polarised): 75 min on 32 vCPUs (Intel Xeon).", "r²SCAN+U single point with independent-particle optics (18 atoms, 80 k-points, 1 k-point for the optics, 97 empty bands, spin-polarised): 20 min on 16 vCPUs (AMD EPYC).", "Together these used 243 vCPU-hours."]}}